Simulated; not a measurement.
{"formula": "InN", "space_group": "P6_3mc", "property": "sound speeds, the Debye temperature, and rough estimates of the thermal conductivity", "method": {"name": "Christoffel's equation for sound, starting from the crystal as relaxed in PBE+D3", "program": "dft", "run_in": "PBE+D3", "by_quantity": ["Debye temperature, longitudinal speed of sound, transverse speed of sound: PBE+D3, from the elastic constants"], "in_general": "The elastic constants, from strained cells in the ground state's own method, give the speeds and the Debye temperature. Cahill's model gives the conductivity of a glass, and Slack's formula a rough one for the crystal, with no scattering calculated and the anharmonicity guessed from Poisson's ratio. In our test on 51 measured crystals, with r²SCAN's elastic constants, Slack's was typically off by a factor of 2.6, either way. The ground state's own program gives the stresses. Our own scripts fit the elastic constants to them, and apply the published formulas."}, "structure": {"cell": {"a": 3.555, "c": 5.746}, "sites": [["In", "2b", "1/3", "2/3", 0], ["N", "2b", "1/3", "2/3", 0.3787]], "relaxed_in": "PBE+D3", "starting_structure": "a measured one from the Crystallography Open Database"}, "values": {"longitudinal_sound_speed_of_a_polycrystal_in_km/s": 5.4, "shear_sound_speed_of_a_polycrystal_in_km/s": 2.78, "Debye_mean_of_the_sound_speeds_in_km/s": 3.11, "highest_sound_speed_in_any_direction_in_km/s": 5.59, "lowest_sound_speed_in_any_direction_in_km/s": 2.62, "acoustic_impedance_of_a_polycrystal_in_MRayl": 36.8, "Debye_temperature_from_the_elastic_constants_in_K": 369, "least_lattice_thermal_conductivity_at_300_K_by_Cahill's_model_in_W/(m_K)": 0.87, "lattice_thermal_conductivity_at_300_K_by_Slack's_formula_in_W/(m_K)": null}, "notes_on_the_results": {"notes": ["Sound, from the elastic constants by the DFT code's PBE+D3: in a polycrystal 5.40 km/s lengthwise and 2.78 in shear, from a bulk modulus of 129 GPa, a shear modulus of 52.6 GPa and a density of 6.80 g/cm³. Its acoustic impedance is 36.8 MRayl.", "The three waves' speeds in km/s are 5.50, 2.78 and 2.62 along a; 5.59, 2.62 and 2.62 along c. Over all directions they range from 2.62 to 5.59.", "Debye temperature: 369 K, from a mean speed of 3.11 km/s, which is over the single crystal's directions and weights the slowest waves most.", "Cahill's model gives 0.87 W/(m K) at 300 K for the conductivity that its lattice would have as a glass, which is roughly the least that it could have.", "In PBE+D3 it is a metal, whose electrons carry and scatter heat, so Slack's estimate is left out."]}, "run_times": {"this_calculation": ["PBE+D3 relaxation in a fixed cell for the elastic constants, 4 runs (4 atoms, 5,733 k-points): from 9 s (4 steps) to 2.5 min (5 steps) on 16 vCPUs, summing to 3.1 min."]}}